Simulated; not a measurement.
{"formula": "CaGaF5", "space_group": "C2/c", "property": "band gap", "method": {"name": "HSE06, without phonons or spin–orbit coupling, but for the values that name the coupling", "program": "dft"}, "values": {"band_gap_eV": 8.46, "gap_type": "direct", "valence_top_at": "Γ", "conduction_bottom_at": "Γ", "least_direct_gap_eV": 8.46, "band_gap_with_spin_orbit_eV": 8.46}, "structure": {"cell": {"a": 8.915, "b": 6.408, "c": 7.56, "beta": 115.21}, "sites": [["Ca", "4e", 0, 0.4552, 0.25], ["Ga", "4a", 0, 0, 0], ["F", "4e", 0, 0.0739, 0.25], ["F", "8f", 0.0127, 0.2924, 0.9714], ["F", "8f", 0.2271, 0.0206, 0.6173]], "relaxed_in": "r²SCAN", "starting_structure": "a calculated one, made by putting other elements into a structure from the Materials Project or the Crystallography Open Database and relaxing it with the learned potential PET-OMat"}, "ground_state": {"method": "r²SCAN", "program": "dft", "energy_above_hull_meV_per_atom": 0, "band_gap_eV": 6.97, "magnetic_order": "none"}, "notes_on_the_results": {"notes": ["Spin–orbit coupling doesn't change the gap in r²SCAN on this structure, and so is taken not to change HSE06's."], "on_the_method": {"known_error": "In our tests on 19 halides to which it gave over 6 eV, HSE06 was 2 eV narrower than the measured gap on average."}}, "run_times": {"this_property": ["HSE06 single point with band energies (14 atoms, 32 k-points, bands at 2 k-points): 17 s on 16 vCPUs (AMD EPYC).", "r²SCAN+SOC single point with band energies (14 atoms, 60 k-points, with a search for the band edges over many further k-points): 12 s on 16 vCPUs (AMD EPYC).", "Together these used 7.7 vCPU-minutes.", "Of these, the runs added for a study of the band edges with spin–orbit coupling (methods run: r²SCAN+SOC) used 3.2 vCPU-minutes.", "A calculation may also rest on runs that weren't added for it."]}}